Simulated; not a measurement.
{"title": "Selective deposition: binding and first reactions of Mo(CO)₆ [hexacarbonylmolybdenum] on α-cristobalite SiO₂(101) with 4.9 OCH₃ per nm²", "notation": "A star marks what is bound to the surface. CO is carbonyl.", "series": [{"series": "Selective deposition: Mo(CO)₆ [hexacarbonylmolybdenum] on each surface", "what_changes": "the surface"}, {"series": "Selective deposition: each precursor on α-cristobalite SiO₂(101) with 4.9 OCH₃ per nm²", "what_changes": "the precursor"}], "method": {"slab": "The slab was cut from the bulk crystal, with two sheets of tetrahedra. Its lowest layers are held at the bulk's places, and their cut bonds are capped with H. Its top was annealed with the learned potential PET-MAD-S 1.6, and r²SCAN+rVV10 then chose among several forms. For this record DFT relaxed all but the 40 held atoms of the slab's 136 (Si₃₂C₈H₃₂O₆₄), in a periodic cell of 12.86 by 12.86 Å at 99° (1.63 nm²) that is 32.5 Å high.", "dft": "Plane-wave PAW DFT, with a cutoff of 540 eV (around which the plane waves fade out), the Γ point alone, Gaussian smearing of 0.01 eV and a dipole correction. Each gas is one molecule in a box, at the same cutoff. Structures were converged on r²SCAN+rVV10's own forces, to 0.03 eV/Å unless a doubt says otherwise, by our optimiser, in which a learned potential only chooses the next point. Each energy is then a single point with a search for lower electronic states, magnetic ones included. The values in HSE06-D3(BJ), optB88-vdW, rev-vdW-DF2 and ωB97M-V are such single points on r²SCAN+rVV10's structures, and not those methods' own minima or saddles. The values on a finer k-mesh are single points on the same structures.", "search_for_poses": "Poses of the whole molecule were proposed by the learned potential PET-MAD-S 1.6.0 and another learned potential, from 240 starts and by brief heating. DFT relaxed 6 of the lowest. The bound state is the lowest that stayed whole, of those and of the reactions' own starts, and a lower one may exist.", "search_for_reactions": "The sorts of reaction were chosen by rule, from the molecule's groups and the face's sites. Each was searched with the potential PET-MAD (PET-MAD-S 1.6, learned from r²SCAN without spin), with D3(BJ) added, from many docked starts at a few sites of each kind and from the lowest poses, by climbing from half-made bonds and by driving them. A second search with a learned potential proposed further paths. DFT followed the likeliest paths of the likeliest sorts, going by their tops and by how firmly their products are held. A product is its own path's, and a lower one may lie at another site. A saddle has a negative curvature in DFT, and was followed down on both sides. No barrier was searched for between the gas, the bound state and a path's own start. A lower path, or another reaction altogether, may exist.", "warnings": "The optimiser's points go through the program's interface for dynamics, which can warn of a trajectory's energy whenever the search jumps to an unrelated structure. A real change of electronic state at a given structure shows against its single point, and is then listed as a doubt.", "states": "All of these are r²SCAN+rVV10's, unless a key names another method. An atom's number is its place in the cell, and a bonded neighbour is any atom within about 1.3 times the sum of the covalent radii, which at a saddle can be a mere contact. Energies count from the surface before the step, with any arriving gas far away. An imaginary wavenumber is from DFT's curvature along a direction that the optimiser's model gave, so its size is a lower limit. A slab's gap and edges are those of the whole thin slab at its k-points, surface states and underside included, so they aren't the material's own. Where a molecule has no bound empty level, its LUMO is a state of its box. The dipole is the whole cell's, and is positive where its positive end is on top. Lists of vibrations hold the other atoms still, and so can give a smaller imaginary one. Positions are those of the molecule and the atoms that hold it, with the vacuum along +z."}, "known_errors": ["This method's transition states missed our check against measurements: r²SCAN+rVV10 put 18 of 19, mostly of small molecules on silicon and metals, lower against the gas than experiments do, and was off by 0.38 eV on average (76% of their mean size, or 3.7 decades in a rate at 250 °C), and rev-vdW-DF2 by 0.30 eV (59%). A second check judged r²SCAN+rVV10's mean errors by pass marks that we fixed beforehand. Its measurements are mostly of small molecules, and its desorptions mostly of weakly bound ones, near 200 K. The 55 free-energy barriers to desorption from metals were 22% off, mostly too high, which passes, but is no better than guessing one value for all (rev-vdW-DF2 was 30% off, mostly too low, and misses). Without Au and Ag r²SCAN+rVV10's error is 32%, which would miss. The 31 on bare oxides and graphite were 18% off, which passes (rev-vdW-DF2 was 29% off, and misses). The 20 prefactors of desorption were 1.5 decades off, mostly too high, which only just passes, but is no better than guessing one value for all. The 16 free-energy barriers to a first reaction on metals were 26% off, mostly too low, which misses (rev-vdW-DF2 was 26% off, mostly too low, and misses). The 14 free-energy barriers to a layer's decomposition on metals were 51% off, mostly too high, which misses, and is no better than guessing one value for all (rev-vdW-DF2 was 50% off, and misses). The worst was four times too high, in a perfect layer that left its fragments no free site, and 3 more layers gave no value. The 10 chances that a precursor reacts at a collision were 4.2 decades off, too high in 8, which misses, and is no better than guessing one value for all (rev-vdW-DF2 was 4.0 decades off, too high in 8, and misses). About half of those references are our estimates from the dose that saturates a face, whereas the calculation is for its best site. The 12 chances that H₂ or CH₄ reacts at a collision with a metal were 1.6 decades off, too high in 12, which passes (rev-vdW-DF2 was 1.0 decades off, too high in 10, and passes). The 43 full layers' densities were 27% off, which misses. On metals the outcome was right for 42 of 43 molecules that react on heating, and 18 of 27 that leave whole, which misses. Another 5 of its slowest cases hadn't ended. No rate was checked for a precursor of Mo, Ru or Hf, on a native oxide, or for any precursor on a layer.", "In r²SCAN+rVV10, 39 bound states moved by 0.02 eV on average (1% of the binding), and by 0.2 eV at most. The tops of 34 fastest reactions moved by 0.11 eV (11% of the barrier): four were lower by 0.1 to 0.5 eV, and three were higher, the worst by 0.8 and 1.2 eV. Once a slower reaction's top fell by 0.5 eV, which made it the fastest. Both searches share their potentials and their rules for sites, so they can miss the same path.", "Outside the rates, energies are electronic ones, extrapolated to no smearing, with no zero-point, thermal or entropy terms and no spin–orbit coupling. They hold for this slab and coverage, and the slab's size wasn't varied for this case.", "The face is one ideal slab, without steps, defects or impurities other than any that its description names, and it carries one such molecule in each cell.", "These are calculated steps on ideal slabs, and no forecast of whether or where a film grows, even where the methods agree. A rule that we built on such steps called 22 of 50 published cases of selective deposition rightly (44%), where always saying “no selectivity” gets 25."], "doubts": ["Some of these results are doubtful; see the notes after them."], "binding": {"value": {"quantity": "adsorption energy, which is negative where it binds. With its sign turned it's the barrier to desorption, if none lies in the way of adsorption", "eV": {"r²SCAN+rVV10": -0.52, "HSE06-D3(BJ)": -0.54, "optB88-vdW": -0.65, "rev-vdW-DF2": -0.38, "ωB97M-V": -0.55, "r²SCAN+rVV10 on a finer k-mesh": -0.52}, "agreement": "The slab's 5 methods with dispersion agree on the sign, and span 0.27 eV, or 52% of r²SCAN+rVV10's value."}, "relaxed_poses_above_the_lowest_in_r²SCAN+rVV10_eV": "0.00 (it reacted), 0.01 (it reacted), 0.34, 0.34, 0.47, 0.47. These are the relaxations' own energies, before any search for a lower magnetic state.", "held_by": "no bond or hydrogen bond, going by distances", "shortest_distances_Å": {"its O to the face's Si": 3.26}, "states": {"the surface alone": {"bonded_neighbours_Å": {"Si83": "O77 1.61, O119 1.62, O59 1.62, O87 1.62", "O85": "Si61 1.61, Si81 1.62"}, "bader_charges_e": {"Si83": 3.35, "O85": -1.68}, "gap_eV": {"r²SCAN+rVV10": 6.26, "HSE06-D3(BJ)": 7.03}, "band_edges_from_the_vacuum_eV": {"r²SCAN+rVV10": {"highest_filled": -6.72, "lowest_empty": -0.47}, "HSE06-D3(BJ)": {"highest_filled": -7.58, "lowest_empty": -0.55}}, "dipole_e_Å": 0.75}, "the free molecule": {"bonded_neighbours_Å": {"Mo137": "C146 2.05, C138 2.05, C144 2.05, C142 2.05, C140 2.05, C148 2.05", "O147": "C146 1.14"}, "bader_charges_e": {"Mo137": 1.45, "O147": -1.18}, "homo_lumo_gap_eV": {"r²SCAN+rVV10": 3.91, "HSE06-D3(BJ)": 4.64}}, "the bound molecule": {"bonded_neighbours_Å": {"Si83": "O77 1.61, O119 1.62, O59 1.62, O87 1.62", "O85": "Si61 1.61, Si81 1.61", "Mo137": "C148 2.05, C140 2.05, C142 2.05, C144 2.05, C138 2.06, C146 2.06", "O147": "C146 1.14"}, "bader_charges_e": {"Si83": 3.35, "O85": -1.68, "Mo137": 1.46, "O147": -1.17, "sum over the atoms from the gas": -0.02}, "gap_eV": {"r²SCAN+rVV10": 3.78, "HSE06-D3(BJ)": 4.52}, "dipole_e_Å": 0.47}}, "vibrations": {"method": "r²SCAN+rVV10, harmonic, with imaginary wavenumbers written as negative", "moving_atoms": "C6MoO6", "zero_point_energy_less_the_reactants_eV": 0.02, "wavenumbers_per_cm": [2164, 2076, 2058, 2049, 2026, 2022, 622, 617, 617, 529, 528, 527, 487, 483, 482, 424, 409, 408, 393, 390, 386, 344, 341, 340, 125, 111, 99, 85, 82, 78, 72, 65, 62, 43, 39, 33, 28, 22, 14]}, "positions_Å": "O59 9.08 7.89 11.75; Si61 7.50 14.00 11.79; O77 7.62 9.94 12.37; Si81 5.23 12.30 12.84; Si83 8.90 9.09 12.83; O85 6.49 13.30 12.83; O87 10.24 10.00 12.84; O119 8.61 8.57 14.33; Mo137 7.69 12.23 17.56; C138 5.76 12.85 17.20; O139 4.69 13.22 17.04; C140 7.36 12.39 19.58; O141 7.17 12.47 20.70; C142 8.29 14.19 17.50; O143 8.62 15.29 17.48; C144 7.11 10.26 17.61; O145 6.79 9.17 17.64; C146 8.10 12.01 15.55; O147 8.42 11.86 14.47; C148 9.63 11.66 17.90; O149 10.72 11.35 18.06"}, "reactions": [{"sort": "loss of its CO to the gas", "equation": "Mo(CO)₆ → Mo(CO)₅* + CO", "reacting_bonds": {"where_the_path's_search_began": "at an O atom bonded to one C and one Si", "bonds_to_form": ["Mo137–O119"], "bonds_to_break": ["Mo137–C138"]}, "outcome": "One saddle was found on the path.", "values": [{"quantity": "barrier, from the bound molecule to the highest saddle", "eV": {"r²SCAN+rVV10": 1.33, "HSE06-D3(BJ)": 1.43, "optB88-vdW": 1.34, "rev-vdW-DF2": 1.43, "ωB97M-V": 1.27, "r²SCAN+rVV10 on a finer k-mesh": 1.33}, "agreement": "The slab's 5 methods with dispersion span 0.16 eV, or 12% of r²SCAN+rVV10's value."}, {"quantity": "energy of the highest saddle, from the reactants apart", "eV": {"r²SCAN+rVV10": 0.81, "HSE06-D3(BJ)": 0.89, "optB88-vdW": 0.69, "rev-vdW-DF2": 1.05, "ωB97M-V": 0.72, "r²SCAN+rVV10 on a finer k-mesh": 0.81}, "agreement": "The slab's 5 methods with dispersion agree on the sign, and span 0.36 eV, or 44% of r²SCAN+rVV10's value."}, {"quantity": "reaction energy with all the products on the surface, from the reactants apart", "eV": {"r²SCAN+rVV10": 0.56, "HSE06-D3(BJ)": 0.62, "optB88-vdW": 0.46, "rev-vdW-DF2": 0.82, "ωB97M-V": 0.4, "r²SCAN+rVV10 on a finer k-mesh": 0.56}, "agreement": "The slab's 5 methods with dispersion agree on the sign, and span 0.42 eV, or 75% of r²SCAN+rVV10's value."}, {"quantity": "reaction energy with the by-product in the gas, from the reactants apart", "eV": {"r²SCAN+rVV10": 0.66, "HSE06-D3(BJ)": 0.69, "optB88-vdW": 0.58, "rev-vdW-DF2": 0.87, "ωB97M-V": 0.49, "r²SCAN+rVV10 on a finer k-mesh": 0.66}, "agreement": "The slab's 5 methods with dispersion agree on the sign, and span 0.38 eV, or 58% of r²SCAN+rVV10's value."}, {"quantity": "desorption energy of the by-product, which includes the surface's relaxation afterwards, with no barrier searched for", "eV": {"r²SCAN+rVV10": 0.11, "HSE06-D3(BJ)": 0.07, "optB88-vdW": 0.13, "rev-vdW-DF2": 0.05, "ωB97M-V": 0.08, "r²SCAN+rVV10 on a finer k-mesh": 0.11}, "agreement": "The slab's 5 methods with dispersion agree on the sign, and span 0.08 eV, or 73% of r²SCAN+rVV10's value."}], "states": [{"state": "the path's start", "is": "a minimum", "energy_eV": -0.43, "lengths_Å": {"Mo137–O119": 3.79, "Mo137–C138": 2.07}, "bonded_neighbours_Å": {"O119": "C123 1.43, Si83 1.62", "Mo137": "C148 2.05, C142 2.05, C146 2.05, C144 2.05, C140 2.06, C138 2.07", "C138": "O139 1.14, Mo137 2.07"}, "bader_charges_e": {"O119": -1.43, "Mo137": 1.46, "C138": 0.96, "sum over the atoms from the gas": -0.02}, "gap_eV": {"r²SCAN+rVV10": 3.76, "HSE06-D3(BJ)": 4.5}, "dipole_e_Å": 0.45}, {"state": "the saddle", "is": "a saddle", "energy_eV": 0.81, "lengths_Å": {"Mo137–O119": 2.68, "Mo137–C138": 2.85}, "angles_deg": {"C138–Mo137–O119": 63}, "imaginary_wavenumber_per_cm": 96, "bonded_neighbours_Å": {"O119": "C123 1.44, Si83 1.64", "Mo137": "C148 1.93, C142 2.04, C140 2.05, C144 2.05, C146 2.05", "C138": "O139 1.13"}, "bader_charges_e": {"O119": -1.43, "Mo137": 1.46, "C138": 1.15}, "gap_eV": {"r²SCAN+rVV10": 2.64, "HSE06-D3(BJ)": 3.36}, "dipole_e_Å": 0.01}, {"state": "the path's end", "is": "a minimum", "energy_eV": 0.56, "lengths_Å": {"Mo137–O119": 2.36, "Mo137–C138": 4.02}, "bonded_neighbours_Å": {"O119": "C123 1.45, Si83 1.65, Mo137 2.36", "Mo137": "C148 1.95, C142 2.04, C144 2.04, C140 2.04, C146 2.05, O119 2.36", "C138": "O139 1.13"}, "bader_charges_e": {"O119": -1.42, "Mo137": 1.47, "C138": 1.2}, "gap_eV": {"r²SCAN+rVV10": 2.83, "HSE06-D3(BJ)": 3.57}, "dipole_e_Å": -0.14}, {"state": "the surface after the step", "is": "a minimum", "lengths_Å": {"Mo137–O119": 2.33}, "bonded_neighbours_Å": {"O119": "C123 1.45, Si83 1.65, Mo137 2.33", "Mo137": "C148 1.95, C142 2.03, C140 2.04, C144 2.04, C146 2.05, O119 2.33"}, "bader_charges_e": {"O119": -1.42, "Mo137": 1.47}, "gap_eV": {"r²SCAN+rVV10": 2.87, "HSE06-D3(BJ)": 3.59}, "band_edges_from_the_vacuum_eV": {"r²SCAN+rVV10": {"highest_filled": -5.85, "lowest_empty": -2.98}, "HSE06-D3(BJ)": {"highest_filled": -6.2, "lowest_empty": -2.61}}, "dipole_e_Å": -0.11}, {"state": "the leaving gas", "is": "a molecule of CO", "bonded_neighbours_Å": {"C138": "O139 1.13"}, "bader_charges_e": {"C138": 1.21}, "homo_lumo_gap_eV": {"r²SCAN+rVV10": 7.82, "HSE06-D3(BJ)": 9.19}}], "vibrations_at_its_top": {"method": "r²SCAN+rVV10, harmonic, with imaginary wavenumbers written as negative", "moving_atoms": "C6MoO6", "zero_point_energy_less_the_reactants_eV": -0.02, "wavenumbers_per_cm": [2140, 2106, 2032, 2012, 1984, 1983, 642, 617, 612, 568, 549, 548, 504, 485, 419, 411, 402, 392, 379, 368, 344, 252, 172, 143, 131, 106, 99, 96, 87, 85, 82, 71, 63, 56, 50, 36, 34, 26, -93]}, "positions_Å": {"the saddle": "Si83 8.96 9.19 12.82; O119 8.74 8.65 14.35; C123 8.41 7.28 14.61; Mo137 9.55 9.89 16.59; C138 11.50 8.38 15.16; O139 12.62 8.29 15.16; C140 8.86 11.45 15.46; O141 8.46 12.36 14.89; C142 11.39 10.75 16.63; O143 12.37 11.31 16.83; C144 7.63 9.29 17.00; O145 6.57 9.06 17.39; C146 10.20 8.36 17.79; O147 10.56 7.54 18.51; C148 9.33 10.97 18.18; O149 9.20 11.62 19.12", "the surface after the step": "Si83 8.96 9.20 12.80; O119 8.78 8.61 14.33; C123 8.27 7.28 14.54; Mo137 9.25 9.71 16.34; C140 8.64 11.50 15.56; O141 8.33 12.54 15.18; C142 11.17 10.20 15.89; O143 12.25 10.55 15.78; C144 7.39 9.31 17.08; O145 6.39 9.11 17.61; C146 9.95 7.98 17.17; O147 10.37 7.04 17.68; C148 9.58 10.62 18.04; O149 9.77 11.17 19.03"}}], "other_sorts_that_were_searched": [{"sort": "a reaction in which the face's O–C bond parts", "equation": "Mo(CO)₆ → MoC₅O₅* + CO(CH₃)*, with what it took from the face in brackets", "outcome": "A proposed pose had this reaction, but DFT found no way to it from the gas."}], "rates": {"about": "Rates are by transition-state theory, from each named method's energies on r²SCAN+rVV10's structures, with a value for each temperature. The spread is the range of the methods' logarithms. rev-vdW-DF2 and optB88-vdW are close kin, so their agreement shows little. Gases are ideal, with their translation, rigid rotation, symmetry number and spin. Calculated vibrations are r²SCAN+rVV10's harmonic ones, of the whole molecule and of the surface's light atoms that it engages. A small imaginary one counts as real, and any under 50 cm⁻¹ is raised to that. Every site is taken to cover 0.2 nm², to match the calculated one, to ignore its neighbours and to trap each molecule that strikes it while it's empty. Desorption follows from that by detailed balance. “At once” marks a constant over kT/h, about 10¹³ s⁻¹, where this theory fails and no spread is given. A reaction's rate is how fast an unreacted site is converted for good, if that were its only reaction. A product can fall back until its by-product leaves, or until a further step uses it up, which is assumed to take a second. Only the time that a site spends unreacted is counted, so a rate can exceed that step's. The rate includes the wait for a molecule, so it can't exceed the collisions, and methods that all reach that limit may still differ on the barrier. Tunnelling, other conformers and a weakly bound molecule's free gliding are left out, so the spread isn't the whole error. These are single steps on an ideal face, and not rates of growth.", "celsius": [150, 250, 350, 450], "gas_pressure_Pa": 10, "log10_collisions_with_a_site_per_second": [4.2, 4.2, 4.1, 4.1], "the_whole_molecule": {"vibrations": "calculated", "entropy_of_adsorption_J_per_mol_K_at_250_C_and_1_bar": -173, "desorption": {"log10_rate_constant_per_second": {"r²SCAN+rVV10": [12.1, "at once", "at once", "at once"], "rev-vdW-DF2": ["at once", "at once", "at once", "at once"], "optB88-vdW": [10.6, 11.8, 12.6, "at once"], "HSE06-D3(BJ)": [11.9, 12.9, "at once", "at once"], "ωB97M-V": [11.7, 12.7, "at once", "at once"]}}, "log10_share_of_sites_taken_if_it_did_not_react": {"r²SCAN+rVV10": [-7.9, -8.9, -9.6, -10.0], "rev-vdW-DF2": [-9.6, -10.2, -10.7, -11.0], "optB88-vdW": [-6.4, -7.7, -8.5, -9.1], "HSE06-D3(BJ)": [-7.7, -8.7, -9.4, -9.9], "ωB97M-V": [-7.5, -8.6, -9.3, -9.8], "spread": [3.2, 2.5, 2.2, 1.9]}}, "reactions": [{"equation": "Mo(CO)₆ → Mo(CO)₅* + CO", "vibrations": "calculated", "over_its_transition_state_from_the_bound_molecule": {"log10_prefactor_per_second_at_250_C": 12.8, "arrhenius_activation_energy_eV_at_250_C": {"r²SCAN+rVV10": 1.31, "rev-vdW-DF2": 1.41, "optB88-vdW": 1.32, "HSE06-D3(BJ)": 1.42, "ωB97M-V": 1.26}, "log10_rate_constant_per_second": {"r²SCAN+rVV10": [-2.9, 0.1, 2.2, 3.6], "rev-vdW-DF2": [-4.1, -0.8, 1.3, 2.9], "optB88-vdW": [-3.0, 0.0, 2.1, 3.6], "HSE06-D3(BJ)": [-4.1, -0.9, 1.3, 2.9], "ωB97M-V": [-2.2, 0.7, 2.6, 4.0], "spread": [1.9, 1.6, 1.3, 1.1]}}, "log10_reverse_rate_constant_per_second": {"r²SCAN+rVV10": [8.9, 9.5, 9.9, 10.2], "rev-vdW-DF2": [9.2, 9.7, 10.1, 10.4], "optB88-vdW": [9.1, 9.7, 10.1, 10.3], "HSE06-D3(BJ)": [8.7, 9.3, 9.7, 10.1], "ωB97M-V": [8.2, 8.9, 9.4, 9.8], "spread": [1.0, 0.8, 0.7, 0.6]}, "desorption_of_its_by_product": "at once", "log10_chance_that_a_colliding_molecule_reacts_before_it_leaves": {"r²SCAN+rVV10": [-15.0, -12.9, -11.5, -10.5], "rev-vdW-DF2": [-17.8, -15.2, -13.4, -12.1], "optB88-vdW": [-13.6, -11.8, -10.6, -9.6], "HSE06-D3(BJ)": [-15.9, -13.7, -12.2, -11.0], "ωB97M-V": [-13.9, -12.1, -10.8, -9.8], "spread": [4.2, 3.4, 2.8, 2.5]}, "log10_rate_per_site_per_second": {"r²SCAN+rVV10": [-10.8, -8.8, -7.4, -6.4], "rev-vdW-DF2": [-13.6, -11.1, -9.3, -8.0], "optB88-vdW": [-9.4, -7.6, -6.4, -5.6], "HSE06-D3(BJ)": [-11.8, -9.6, -8.1, -6.9], "ωB97M-V": [-9.7, -7.9, -6.7, -5.7], "spread": [4.2, 3.5, 2.9, 2.4]}}]}, "notes_on_the_results": {"doubts": ["The search for poses also met a reacted state (Mo(CO)₆ → MoC₅O₅* + CO(CH₃)*, with what it took from the face in brackets) at about -0.9 eV in r²SCAN+rVV10, below the bound molecule and every product on the surface that is given. No path to it is given, so the molecule may be held more firmly than these values and rates suggest."]}, "run_times": ["placing of the adsorbate's starts, by geometry alone: 4 s on 4 vCPUs (AMD EPYC).", "relaxations with a learned potential, and not DFT, 2 runs (149 atoms): 2 to 78 s each on one shared H100.", "anneals by molecular dynamics, and relaxations with a learned potential, and not DFT, 3 runs (147 to 149 atoms): 37 to 90 s each on one shared H100.", "search for poses with the learned potential PET-MAD-S 1.6.0 and D3 (149 atoms): 1,856 s on 16 vCPUs (Intel Xeon).", "r²SCAN+rVV10 relaxation, with the learned potential PET-MAD choosing the steps, 14 runs (136 to 149 atoms): 56 to 539 s each on 16 vCPUs (AMD EPYC, Intel Xeon).", "r²SCAN+rVV10 single point, with a search for lower electronic states, 16 runs (136 to 149 atoms): 50 to 786 s each on 16 vCPUs (AMD EPYC, Intel Xeon).", "r²SCAN+rVV10 relaxation of a molecule in the DFT code, with the learned potential PET-MAD choosing the steps, 2 runs (2 to 13 atoms): 36 to 85 s each on 8 vCPUs (AMD EPYC, Intel Xeon).", "r²SCAN+rVV10 single point of a molecule in the DFT code, with a search for lower electronic states, 4 runs (2 to 13 atoms): 32 to 60 s each on 8 vCPUs (AMD EPYC, Intel Xeon).", "search for the step's paths with the learned potential PET-MAD and D3(BJ) (149 atoms): 8,605 s on 16 vCPUs (AMD EPYC).", "first guesses at the step's saddles with the learned potential PET-MAD and D3(BJ) (149 atoms): 727 s on 16 vCPUs (AMD EPYC).", "searches for saddles and their ends with a learned potential, and not DFT, 3 runs (149 atoms): 57 to 491 s each on one shared H100.", "turning groups about their bonds, with no energies: 5 s on 4 vCPUs (Intel Xeon).", "checks of the proposed structures with the learned potential PET-MAD and D3(BJ) (149 atoms): 541 s on 8 vCPUs (AMD EPYC).", "r²SCAN+rVV10 search for saddles and their ends in the DFT code, with the learned potential PET-MAD choosing the steps, 2 runs (149 atoms): 3,098 to 5,009 s each on 32 vCPUs (AMD EPYC, Intel Xeon).", "rev-vdW-DF2 single point of a molecule in the DFT code, with a search for lower electronic states, 2 runs (2 to 13 atoms): 19 to 25 s each on 8 vCPUs (AMD EPYC, Intel Xeon).", "optB88-vdW single point of a molecule in the DFT code, with a search for lower electronic states, 2 runs (2 to 13 atoms): 23 to 25 s each on 8 vCPUs (AMD EPYC, Intel Xeon).", "HSE06-D3(BJ) single point of a molecule in the DFT code, with a search for lower electronic states (13 atoms): 9 s on one H200.", "ωB97M-V single point of a molecule in the DFT code, with a search for lower electronic states (13 atoms): 17 s on one H200.", "HSE06-D3(BJ) single point of a molecule in the DFT code, with a search for lower electronic states (2 atoms): 71 s on 8 vCPUs (Intel Xeon).", "ωB97M-V single point of a molecule in the DFT code, with a search for lower electronic states (2 atoms): 50 s on 8 vCPUs (Intel Xeon).", "rev-vdW-DF2 single point, with a search for lower electronic states, 4 runs (136 to 149 atoms): 62 to 214 s each on 16 vCPUs (AMD EPYC, Intel Xeon).", "optB88-vdW single point, with a search for lower electronic states, 4 runs (136 to 149 atoms): 114 to 200 s each on 16 vCPUs (AMD EPYC, Intel Xeon).", "HSE06-D3(BJ) single point, with a search for lower electronic states, 4 runs (136 to 149 atoms): 259 to 798 s each on 16 vCPUs (AMD EPYC, Intel Xeon).", "ωB97M-V single point, with a search for lower electronic states, 3 runs (136 to 149 atoms): 935 to 1,972 s each on 16 vCPUs (AMD EPYC, Intel Xeon).", "rev-vdW-DF2 single points on 4 structures in the DFT code, with a search for lower electronic states (149 atoms): 231 s on 16 vCPUs (AMD EPYC).", "optB88-vdW single points on 4 structures in the DFT code, with a search for lower electronic states (149 atoms): 382 s on 16 vCPUs (AMD EPYC).", "HSE06-D3(BJ) single points on 4 structures in the DFT code, with a search for lower electronic states (149 atoms): 2,903 s on 16 vCPUs (Intel Xeon).", "ωB97M-V single points on 4 structures in the DFT code, with a search for lower electronic states (149 atoms): 5,027 s on 16 vCPUs (Intel Xeon).", "r²SCAN+rVV10 single points on 4 structures in the DFT code, with a search for lower electronic states (149 atoms): 933 s on 16 vCPUs (AMD EPYC).", "r²SCAN+rVV10 force constants by finite differences in the DFT code, 5 runs (136 to 149 atoms): 202 to 2,715 s each on 16 vCPUs (AMD EPYC, Intel Xeon).", "r²SCAN+rVV10 force constants by finite differences in the DFT code, 2 runs (2 to 13 atoms): 52 to 432 s each on 8 vCPUs (AMD EPYC).", "a run of the DFT code that needed more memory (149 atoms): 551 s on 16 vCPUs (AMD EPYC).", "ωB97M-V single point, with a search for lower electronic states (149 atoms): 1,609 s on 32 vCPUs (Intel Xeon)."]}